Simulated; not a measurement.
{"formula": "Ti3Cu4Ga2", "space_group": "C2/m", "property": "electric field gradients and quadrupole couplings", "method": {"name": "r²SCAN", "program": "dft", "known_error": "In our tests on 74 crystals, none a known magnet or with a U, 83 quadrupole couplings lay typically 10% from the measured ones, but small ones can be far off, and in four salts with nearly degenerate d orbitals Fe's Mössbauer splittings were mostly 1.6 to 3 times too large."}, "notes": ["The gradients are for atoms at rest. Vzz is the tensor's principal value of largest size. A coupling is the size of eQVzz/h, for the isotope's tabulated quadrupole moment Q (Stone, IAEA, INDC(NDS)-0833, 2021). A site's number counts its element's sites in the structure's order.", "The gradients are those of the magnetic state, whose order, uneven filling of the orbitals or slight distortion can give a site a gradient or an asymmetry that the structure's symmetry forbids. Where it makes a site's atoms differ, the largest is given. An NQR line leaves out the hyperfine field of that order, which would split it.", "The remaining notes are on the crystal's structure and ground state.", "r²SCAN can give a metal moments that are too large, or that the real one lacks, and can choose the wrong order."], "caution": "Some of these results are doubtful; see the notes after them.", "values": {"sites": {"Ti1": {"Vzz_1e21_V_per_m2": -3.9, "asymmetry": 0.1, "isotope": "49Ti", "quadrupole_coupling_size_MHz": 23.3, "highest_NQR_line_MHz": 4.99}, "Ti2": {"Vzz_1e21_V_per_m2": -5.09, "asymmetry": 0.05, "isotope": "49Ti", "quadrupole_coupling_size_MHz": 30.4, "highest_NQR_line_MHz": 6.51}, "Cu1": {"Vzz_1e21_V_per_m2": 3.56, "asymmetry": 0.79, "Vzz_axis": "at 90° to its shortest bond (to Cu)", "isotope": "63Cu", "quadrupole_coupling_size_MHz": 19.0, "highest_NQR_line_MHz": 10.4}, "Cu2": {"Vzz_1e21_V_per_m2": 4.06, "asymmetry": 0.67, "Vzz_axis": "along its bonds to Cu and Ga", "isotope": "63Cu", "quadrupole_coupling_size_MHz": 21.6, "highest_NQR_line_MHz": 11.6}, "Ga": {"Vzz_1e21_V_per_m2": 8.98, "asymmetry": 0.0, "isotope": "69Ga", "quadrupole_coupling_size_MHz": 37.1, "highest_NQR_line_MHz": 18.6}}}, "structure": {"cell": {"a": 9.095, "b": 4.205, "c": 7.788, "beta": 122.95}, "sites": [["Ti", "2a", 0, 0, 0], ["Ti", "4i", 0.3304, 0, 0.3259], ["Cu", "4i", 0.055, 0, 0.3899], ["Cu", "4i", 0.2773, 0, 0.9441], ["Ga", "4i", 0.3902, 0, 0.722]], "relaxed_in": "r²SCAN", "starting_structure": "a calculated one from the Alexandria database"}, "ground_state": {"method": "r²SCAN", "program": "dft", "energy_above_hull_meV_per_atom": 32, "magnetic_order": "antiferromagnetic"}, "notes_on_the_results": {"notes": ["By Löwdin's projections, Cu1's d orbitals hold 9.67 electrons, and dxy + dx²−y² − (dxz + dyz)/2 − dz² is −0.03, with z along the axis of Vzz; Cu2's d orbitals hold 9.67 electrons, and dxy + dx²−y² − (dxz + dyz)/2 − dz² is −0.02, with z along the axis of Vzz. These counts move charge from anions to cations, so they compare only between sites with like neighbours, and to about 0.03 electron. A positive imbalance makes Vzz more positive, but uneven p orbitals, which aren't counted, often outweigh it.", "At Ti1, Ti2 and Ga, a coarser mesh of k-points may change the gradient by up to a quarter, or by 0.04 × 10²¹ V/m² where it is small.", "The remaining notes are on the crystal's structure and ground state.", "Against the structure on which the magnetic orders were first compared, the lowest one's relaxation shifts atoms by up to 0.05 Å."]}, "run_times": {"this_property": ["r²SCAN single point with electric field gradients, 2 runs (9 atoms, spin-polarised): 2.4 min (1,536 k-points) and 5.2 min (3,200 k-points) on 16 vCPUs (AMD EPYC).", "r²SCAN single point (9 atoms, 768 k-points, spin-polarised): 1.7 min on 16 vCPUs (AMD EPYC).", "Together these used 2.5 vCPU-hours."]}}